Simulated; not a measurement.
{"formula": "Y2Cu2Te", "space_group": "P-6m2", "property": "electron–phonon coupling and superconductivity", "method": {"name": "Harmonic phonons and their coupling to the electrons by linear response in r²SCAN, without spin–orbit coupling, and then the isotropic Eliashberg equations, with an assumed μ* of 0.13, the conventional value (arXiv:cond-mat/9604124), which we take at the phonons' root mean square energy", "program": "dft", "known_error": "In our tests on 39 superconductors it gave 0.3 to 5.5 times the measured transition temperature, and typically 1.3 times, on 20 its λ was typically 1.5 times the value inferred from experiment, and a few metals that hardly superconduct, or don't, got transitions of up to 12 K."}, "notes": ["The mesh of phonons stands for a supercell 12 Å wide. The electrons' smearing of 0.4 eV, with which the phonons were calculated, can hide a weak charge-density wave. For the sums over the Fermi surface, the phonons and their coupling were interpolated onto a much denser mesh.", "Spin fluctuations are left out, and if they are strong here they would lower the transition, or remove it.", "A transition temperature of zero means that none was found down to 0.1 K.", "Our own script gets the gap at 0 K, which is Δ and not 2Δ, from the isotropic transition by Mitrović's fit, the coherence length from that gap, and the penetration depth from λ and the plasma energy, as means over directions for a crystal without defects."], "caution": "Some of these results are doubtful; see the notes after them.", "structure": {"cell": {"a": 4.124, "c": 7.87}, "sites": [["Y", "2g", 0, 0, 0.2333], ["Cu", "1c", "1/3", "2/3", 0], ["Cu", "1e", "2/3", "1/3", 0], ["Te", "1d", "1/3", "2/3", 0.5]], "relaxed_in": "r²SCAN", "starting_structure": "a guess, made by putting other elements into another crystal's structure, and relaxing or resizing it with learned potentials"}, "values": {"electron_phonon_coupling_lambda": 0.42, "lambda_by_the_element_that_moves": {"Y": 0.19, "Cu": 0.13, "Te": 0.11}, "three_lowest_branches_share_of_lambda_percent": 42, "most_strongly_coupled_share_of_the_zone_that_gives_half_of_lambda_percent": 31, "superconducting_temperature_K": 0.26, "superconducting_temperature_at_other_mu_star_K": {"0.10": 0.56, "0.16": 0}, "superconducting_temperature_anisotropic_K": 0.34, "superconducting_temperature_by_mcmillans_formula_K": 0.32, "superconducting_temperature_by_allen_and_dynes_formula_K": 0.32, "superconducting_gap_meV": 0.039, "london_penetration_depth_nm": 71, "coherence_length_nm": 1500, "sommerfeld_coefficient_with_phonon_enhancement_mJ_per_K2_per_mol_of_formula_units": 10, "states_of_both_spins_at_fermi_level_per_eV_per_atom": 0.62, "plasma_energy_eV": 3.3, "root_mean_square_fermi_speed_1e6_m_per_s": 0.39, "coupling_weighted_logarithmic_mean_phonon_energy_meV": 9.9, "coupling_weighted_root_mean_square_phonon_energy_meV": 13, "lambda_times_mean_square_phonon_energy_meV2": 74, "phonon_energy_below_which_half_of_lambda_lies_meV": 11, "highest_phonon_energy_meV": 31}, "ground_state": {"method": "r²SCAN", "program": "dft", "energy_above_hull_meV_per_atom": 0, "magnetic_order": "none"}, "notes_on_the_results": {"notes": ["The anisotropic transition temperature is from equations that let the gap vary over the Fermi surface, and follow the density of states away from the Fermi level. At a quarter of that temperature, the middle 90% of the states at the Fermi level have gaps of 0.030 to 0.063 meV, a spread of 69% of their mean. With a transition under 1 K, that spread is unsure, and isn't among the values.", "With an eighth of the points on the mesh for the Fermi surface, λ comes out within 1%, and the transition within 0.1 K. The full mesh's density of states is within 3% of the converged one. The phonons' own mesh wasn't refined. At q = (0.5, 0, 0) and q = (0.5, 0, 0.5) in the reciprocal axes of the cell that is given, where a distortion would double the primitive cell, the phonons are merely interpolated, so an instability there could be missed."]}, "run_times": {"this_property": ["r²SCAN single point, 2 runs (5 atoms): 7 s (108 k-points) and 16 s (1,008 k-points) on 4 vCPUs (Intel Xeon).", "r²SCAN relaxation (5 atoms, 405 k-points, 2 steps): 17 s on 4 vCPUs (Intel Xeon).", "r²SCAN DFPT electron–phonon coupling with its ground state, Boltzmann resistivity and Eliashberg equations (5 atoms, 486 k-points, 18-point q-mesh, 9,216-point fine k- and q-mesh): 7.9 min on 60 vCPUs (Intel Xeon).", "Together these used 8.0 vCPU-hours."]}}